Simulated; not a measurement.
{"formula": "Y5Co2Ge", "space_group": "I4/mcm", "property": "orbital make-up of the electronic states", "method": {"name": "r²SCAN, with Löwdin's projections of the states", "program": "our DFT code", "known_error": "In our tests on 61 crystals, our DFT code and VASP agreed within 0.05 eV on a centre and 1 point on a share nine times in ten, but another choice of orbitals often changes a share by 10 to 60% of itself, and typically moves a centre by 0.1 eV, or by 0.3 for an early metal's d and 0.7 for a metal's p."}, "notes": ["Our DFT code projects the states on free atoms' orbitals, made orthogonal by Löwdin's method, and our own script averages over energy, so counts and shares are approximate.", "A shell's centre is the mean energy of the middle 80% of its filled states, over all its element's atoms, and its marks are the means around their 10% and 90% points. Its count includes its share of the bonds, so a formally empty shell has one too.", "Energies are from the Fermi level, and states are counted down to −12 eV, or −17 for Y 4d, Ge 4s and Ge 4p. A shell may have gaps between its marks, so its centre is a mean and needn't be a level. Weight in a distant band can pull a mark far out, and the centre too.", "Densities of states are of both spins, and are converged to about 5%, except beside narrow peaks and in dips. Those at the Fermi level are averaged over about 0.1 eV, so beside a steep edge they take in its tail.", "The rest of the states lies in shells that aren't named, such as most elements' outer s, or in no orbital, as between the atoms. Most metals' empty p shells aren't projected on, so their neighbours' counts and shares take in part of that weight.", "The d shell of Y is wide enough to take in part of the neighbours' states, so its weight in the filled states and at the Fermi level can be too high.", "The remaining notes are on the crystal's structure and ground state.", "r²SCAN puts the magnetic metals Cr, Fe and Co too low in energy beside many of their compounds, so one that has been made can seem unstable, most of all where that element is among its competing phases.", "r²SCAN can give a metal moments that are too large, or that the real one lacks, and can choose the wrong order."], "structure": {"cell": {"a": 7.437, "c": 13.758}, "sites": [["Y", "4c", 0, 0, 0], ["Y", "16l", 0.1697, 0.6697, 0.1411], ["Co", "8h", 0.3931, 0.8931, 0], ["Ge", "4a", 0, 0, 0.25]], "relaxed_in": "r²SCAN", "starting_structure": "a calculated one from the Alexandria database"}, "values": {"filled_shells": {"Y 4d": {"electrons_per_atom": 2.1, "centre_eV": -1.62, "lower_mark_eV": -3.7, "upper_mark_eV": -0.3}, "Co 3d": {"electrons_per_atom": 7.8, "centre_eV": -1.96, "lower_mark_eV": -3.2, "upper_mark_eV": -0.8}, "Ge 4s": {"electrons_per_atom": 1.4, "centre_eV": -8.39, "lower_mark_eV": -8.6, "upper_mark_eV": -6.6}, "Ge 4p": {"electrons_per_atom": 3.3, "centre_eV": -2.17, "lower_mark_eV": -3.4, "upper_mark_eV": -0.7}}, "states_at_the_fermi_level_per_eV_per_atom": 0.59, "mean_states_per_eV_per_atom_in_ranges_from_the_fermi_level": {"−1.5 to 0 eV": 0.98, "−0.3 to 0 eV": 0.79, "0 to 0.3 eV": 0.55, "0 to 1.5 eV": 1.14}, "shares_at_the_fermi_level_percent": {"Y 4d": 64, "Co 3d": 16, "Ge 4p": 4, "the rest": 16}, "states_at_the_fermi_level_per_eV_per_atom_of_its_element": {"Y 4d": 0.6, "Co 3d": 0.37, "Ge 4s": 0.008, "Ge 4p": 0.21}}, "ground_state": {"method": "r²SCAN", "program": "our DFT code", "energy_above_hull_meV_per_atom": 50, "magnetic_order": "antiferromagnetic"}, "notes_on_the_results": {"notes": ["Within 1.5 eV of the Fermi level the density of states, per eV and atom and averaged over about 0.1 eV, is highest (1.52) at +0.90 eV. Within 1.5 eV of the Fermi level it is lowest (0.51) at +0.10 eV."]}, "run_times": {"this_property": ["Our DFT code, r²SCAN single point with density of states (32 atoms, 100 k-points, 448-point k-mesh for the density of states, spin-polarised): 9.5 min on 16 vCPUs (AMD EPYC)."]}}